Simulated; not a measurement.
{"formula": "AlAs", "space_group": "F-43m", "property": "the optical frequencies, with the atoms that move in each", "method": {"name": "lattice dynamics at Γ, starting from the crystal as relaxed in optB86b-vdW", "program": "VASP 6.6.1", "run_in": "optB86b-vdW", "as_run": ["VASP calculated the vibrations at Γ from displacements in optB86b-vdW, for the relaxed crystal."], "in_general": "The harmonic frequencies at the zone centre of the primitive cell are calculated in the ground state's own method and magnetic order, for a metal or an insulator. They leave out the longitudinal shift, anharmonicity and the rest of the zone, so they can't show that a crystal is stable. Against 15 or more crystals' measurements, r²SCAN's and HSE06's highest frequency was typically 2 or 3% off, more if soft. Our DFT code gives the force constants, or VASP the forces on displaced atoms, from which our own scripts take them. The scripts impose the crystal's symmetry and the acoustic sum rule, and find the modes."}, "notes": ["VASP calculated the vibrations at Γ from displacements in optB86b-vdW, for the relaxed crystal."], "values": {"lowest_optical_vibration_at_Γ_in_cm⁻¹": 351, "highest_vibration_at_Γ_without_the_longitudinal_shift_in_cm⁻¹": 351}, "structure": {"cell": {"a": 5.697}, "sites": [["Al", "4a", 0, 0, 0], ["As", "4c", 0.25, 0.25, 0.25]], "relaxed_in": "optB86b-vdW", "starting_structure": "a measured one from the Crystallography Open Database"}, "notes_on_the_results": {"notes": ["Optical vibrations at Γ in cm⁻¹: 351 (×3). Its kinetic energy is 74% Al and 26% As. In a polar crystal these are the transverse frequencies.", "Each element's frequency in cm⁻¹, if one of its atoms moved in every primitive cell, all in step, with the other atoms held, as a root mean square over sites and directions: Al 301 and As 180. The root mean square of all the frequencies at Γ, with the three acoustic ones as zero, is 248 cm⁻¹."]}, "run_times": {"this_calculation": ["VASP, optB86b-vdW forces in one displaced cell for Γ phonons, 2 runs (2 atoms, 7×7×7 k-mesh): 23 to 32 s each on 16 vCPUs (AMD EPYC)."]}}